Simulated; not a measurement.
{"step": "Ir(CH2CHCHCH2)(Cp)* → Ir(Cp)* + CH2CHCHCH2*", "abbreviations": {"Cp": "cyclopentadienyl, C5H5"}, "face": "Ir(111)", "about": "Part of a network of reactions for the thermal atomic layer deposition of Ir on itself. The slab was cut from the crystal at rev-vdW-DF2's lattice (a = 3.859 Å), and is 11.1 Å thick, with its lowest 67% of atoms held. In rev-vdW-DF2's tests of this slab with Cl, CO and an adatom, a finer k-mesh than the energies' moved an energy of adsorption by up to 0.02 eV (1.0%), a wider cell (where the site was the same) by 0.05 eV (2.3%), and more held layers by 0.06 eV (2.9%), where the percentages are of those energies' mean size.", "method": "Plane-wave PAW DFT in our DFT code. rev-vdW-DF2 made the structures and vibrations, from starts that learned potentials proposed, and r²SCAN+rVV10, optB88-vdW and RPBE are single points on those structures. optB88-vdW is close kin to rev-vdW-DF2, so their agreement shows little, and RPBE has no dispersion, so it binds large fragments too weakly. A star marks what is adsorbed. Each fragment is alone in its cell on a clean face, where a film that grows is crowded and rough. Energies are electronic, with no zero-point energy unless they say so. The slab is Ir150, with its lowest 100 atoms held, in a cell of 1.61 nm² by 30 Å, with a dipole correction. Its k-mesh is 2×2 shifted for structures and 3×3 shifted for energies, which are extrapolated from a Gaussian smearing of 0.2 eV. Each energy had a search for lower electronic states. rev-vdW-DF2's also tested for a magnet, and the other methods have spin only where it found one. Wavenumbers are with the slab held still, so by the reduced mass the stretch of a bond to one of its atoms is too low, by up to about half where that atom is much the lighter. Reactants and products are each at their lowest found, and apart, from runs that aren't among those timed here. For a metal complex that any cycle doses, a whole silane, H2, O2, O3 and N2O, that is only among the forms in which it lands from the gas. Free molecules and solids were relaxed in rev-vdW-DF2 too, in cells and meshes of their own, and each method has one cutoff for them and the slab. Atoms count as bonded within 1.22 times the sum of their covalent radii plus 0.1 Å, and hollows of different stacking aren't told apart.", "search": "The learned potential PET-MAD began 32 scans, and refined the lowest, which it also tried at 24 other places. Another learned potential climbed from 32 copies of the lowest tops. DFT tried 1 of the lowest paths, and a lower one may exist. Moves between sites and conformers are taken to be faster than the step. One calculator jumped between all these structures, which is the likely cause of any warning on its trajectory's energy.", "known_errors": ["Against 15 barriers of small molecules on Ru, Rh, Ir and NiAl, derived from measurements (three are those of functionals that match molecular beams, one of them RPBE), the mean absolute error was 0.41 eV (46% of the mean size) in rev-vdW-DF2, 0.50 (55%) in r²SCAN+rVV10, 0.35 (39%) in optB88-vdW and 0.16 (18%) in RPBE. On average rev-vdW-DF2 put the 7 from the gas 0.56 eV (77%) too low, the 5 splittings on the surface 0.29 eV (31%) too low and the 3 recombinations 0.28 eV (22%) too high. In rev-vdW-DF2, 29 differences between them of over 0.2 eV (0.87 on average) were 58% off, and 86% had the right sign. So rev-vdW-DF2 missed our pass mark (0.2 eV and 25%, with differences under 50% off and 85% right in sign). RPBE met it. Trends between faces are barely tested. No measured case had a halogen, a precursor or a large ligand, or was on Mo or a silicide.", "In all 26 whole reactions that were checked against tabulated enthalpies (of metal halides, carbonyls and RuO₄), all four methods put the way from the gaseous precursor to the film too far uphill, by a mean 1.6 to 1.9 eV a molecule (47% to 57% of the mean size). Their spread doesn't show this error, and how it's shared among the steps is unknown.", "A random 162 steps were searched again on PET-MAD alone, about three times as hard and from another seed. In rev-vdW-DF2 its top was over 0.1 eV lower (about 14% of a typical barrier) in 24, and that much higher in 11. Only 10 of the lower ones were converged saddles that lead to the products, and those were at most 0.5 eV lower.", "As a test of the program alone, VASP made r²SCAN+rVV10 single points on the same structures for 1099 steps of smaller fragments without spin. Its barriers differed from our DFT code's by a mean 0.004 eV (0.6% of their mean size), and by at most 0.03."], "outcome": "On the lowest proposed path DFT couldn't converge this step's saddle, so the barrier is only an estimate, which may be too high or too low. The top is no stationary point: DFT relaxed it with its reacting coordinates held where PET-MAD's path was highest, and with springs on any other bond within the adsorbate that was about to part. ", "reaction_energy_eV": {"rev-vdW-DF2": -3.13, "r²SCAN+rVV10": -3.39, "optB88-vdW": -3.05, "RPBE": -2.45, "range": "0.94 eV, 31% of their mean size (0.34 eV without RPBE)", "signs": "agree"}, "in_rev-vdW-DF2": {"apart": {"Ir(CH2CHCHCH2)(Cp)*": "C to 1 Ir", "Ir(Cp)*": "Ir to 3 Ir", "CH2CHCHCH2*": "C to 1 Ir (×4)"}, "at_the_top": {"bonds_to_the_slab_Å": {"Ir1–Ir(s)": [3.02], "C2–Ir(s)": [2.2], "C5–Ir(s)": [2.16], "C7–Ir(s)": [2.15], "C9–Ir(s)": [2.21]}, "own_bonds_Å": {"Ir1–C2": 2.33, "Ir1–H3": 1.81, "C2–H3": 1.22, "C2–C5": 1.48, "C5–C7": 1.44, "Ir1–C9": 2.27, "C7–C9": 1.48, "Ir1–H11": 1.81, "C9–H11": 1.23, "Ir1–C12": 2.23, "Ir1–C14": 2.18, "C12–C14": 1.45, "Ir1–C16": 2.19, "C14–C16": 1.44, "Ir1–C18": 2.19, "C16–C18": 1.44, "Ir1–C20": 2.24, "C12–C20": 1.42, "C18–C20": 1.45}, "bader_charge_e": 0.19, "bader_charges_e": {"Ir1": 0.44, "C2": -0.23, "C5": -0.07, "C7": -0.06, "C9": -0.25, "C12": -0.07, "C14": -0.1, "C16": -0.06, "C18": -0.1, "C20": -0.07}, "work_function_eV": {"clean": 5.75, "with_it": 4.17}, "d_band_centre_of_the_bonded_atoms_when_clean_eV": -2.13, "largest_move_of_a_slab_atom_Å": 0.15, "wavenumbers_cm-1": "25 36 47 77 94 97 174 228 235 286 298 348 358 393 399 452 498 522 543 552 712 789 796 803 804 821 828 834 852 873 875 886 895 931 970 992 998 1034 1041 1091 1127 1181 1205 1223 1238 1283 1317 1328 1329 1366 1382 1410 1640 1710 2978 2990 3027 3030 3121 3133 3151 3155 3172"}}, "notes": ["Ir(CH2CHCHCH2)(Cp)* is taken as it lands from the gas, with no full bond from its Ir to the slab. A form with one may be much lower, and may be the one in which it lands on another face.", "Whatever has over nine atoms other than H is in a wider cell than the rest. Each energy is taken against its own cell's clean slab.", "In RPBE the reactant lies above the free molecule at this structure, so that method's rates here mean little."], "run_times": ["a search for a fragment's poses with the learned potential PET-MAD (171 atoms): 1,483 s on 16 vCPUs (Intel Xeon).", "a search for a step's saddles with the learned potential PET-MAD (171 atoms): 4,479 s on 16 vCPUs (AMD EPYC).", "rev-vdW-DF2 search for a saddle and its ends in our DFT code, with the learned potential PET-MAD choosing the steps (171 atoms): 9,827 s on 16 vCPUs (AMD EPYC).", "rev-vdW-DF2 relaxation of a slab in our DFT code (150 atoms): 177 s on 16 vCPUs (AMD EPYC).", "a run of our DFT code that needed more memory, 2 runs (150 to 171 atoms): 260 to 393 s each on 16 vCPUs (AMD EPYC, Intel Xeon).", "rev-vdW-DF2 single point on a slab in our DFT code, with a search for lower electronic states, 2 runs (150 to 171 atoms): 962 to 1,198 s each on 32 vCPUs (AMD EPYC, Intel Xeon).", "r²SCAN+rVV10 single point on a slab in our DFT code, with a search for lower electronic states, 2 runs (150 to 171 atoms): 475 to 764 s each on 16 vCPUs (AMD EPYC).", "optB88-vdW single point on a slab in our DFT code, with a search for lower electronic states, 2 runs (150 to 171 atoms): 189 to 291 s each on 16 vCPUs (AMD EPYC).", "RPBE single point on a slab in our DFT code, with a search for lower electronic states, 2 runs (150 to 171 atoms): 123 to 256 s each on 16 vCPUs (AMD EPYC).", "rev-vdW-DF2 single point on a slab in our DFT code, with a search for lower electronic states (150 atoms): 111 s on 16 vCPUs (AMD EPYC).", "searches for saddles and their ends with a learned potential, and not DFT (171 atoms): 38 s on one shared H100.", "rev-vdW-DF2 force constants of an adsorbate by finite differences in our DFT code, 4 runs (171 atoms): 1,571 to 3,932 s each on 16 vCPUs (AMD EPYC, Intel Xeon)."]}